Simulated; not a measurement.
{"formula": "PrBO3", "space_group": "Pnma", "property": "electric field gradients and quadrupole couplings", "method": {"name": "r²SCAN", "program": "our DFT code", "known_error": "In our tests on 74 crystals, 83 quadrupole couplings of various elements lay typically 10% from the measured ones, and within 25% four times in five, though small ones can be far off."}, "notes": ["The gradients are for atoms at rest. Vzz is the tensor's principal value of largest size. A coupling is the size of eQVzz/h, for the isotope's tabulated quadrupole moment Q (Stone, IAEA, INDC(NDS)-0833, 2021). A site's number counts its element's sites in the structure's order.", "Any hyperfine field from the 4f moments of Pr is left out.", "The remaining notes are on the crystal's structure and ground state.", "Pr is calculated as trivalent, with its 4f electrons held in the core, so their moment and levels are left out. Its PAW file is pslibrary's, regenerated with an added f projector that was set by agreement with VASP.", "Pr's filled 4f level can really lie above the anions' bands, and narrow the gap greatly.", "The gap in r²SCAN is usually too narrow, unless a real 4f level lies inside it."], "caution": "The crystal's structure or ground state is in some doubt; see the notes after the results.", "values": {"sites": {"Pr": {"Vzz_1e21_V_per_m2": null}, "B": {"Vzz_1e21_V_per_m2": 2.73, "asymmetry": 0.04, "Vzz_axis": "along a", "isotope": "11B", "quadrupole_coupling_size_MHz": 2.68, "highest_NQR_line_MHz": 1.34}, "O1": {"Vzz_1e21_V_per_m2": -4.4, "asymmetry": 0.7, "isotope": "17O", "quadrupole_coupling_size_MHz": 2.72, "highest_NQR_line_MHz": 0.756}, "O2": {"Vzz_1e21_V_per_m2": -4.01, "asymmetry": 0.75, "isotope": "17O", "quadrupole_coupling_size_MHz": 2.48, "highest_NQR_line_MHz": 0.684}}}, "structure": {"cell": {"a": 5.799, "b": 5.074, "c": 8.178}, "sites": [["Pr", "4c", 0.2428, 0.25, 0.0846], ["B", "4c", 0.0837, 0.25, 0.7384], ["O", "4c", 0.0992, 0.25, 0.5717], ["O", "8d", 0.0878, 0.0167, 0.8234]], "relaxed_in": "r²SCAN", "starting_structure": "a calculated one from the Materials Project"}, "ground_state": {"method": "r²SCAN", "program": "our DFT code", "energy_above_hull_meV_per_atom": 0, "magnetic_order_without_4f_moments": "none"}, "notes_on_the_results": {"notes": ["In 10²¹ V/m², Vzz comes out as −6.3 (asymmetry 0.45) at Pr. That isn't given as a value, since the 4f electrons are frozen as a round shell, which leaves out their own gradient.", "Among the atoms of B, Vzz lies along 2 different directions.", "By Löwdin's projections, B's p orbital along the axis of Vzz holds 0.56 electrons, and the two across it 0.66 each on average. These counts move charge from anions to cations, so they compare only between sites with like neighbours, and to about 0.03 electron. In our tests an imbalance of under 0.2 electron followed the gradient poorly.", "The remaining notes are on the crystal's structure and ground state.", "Only estimates put some other structures of this formula higher, so one may still be lower. They rest on stored DFT results in VASP's r²SCAN, shifted by a fit to the scale of our DFT code's r²SCAN. Only the shift depends on structures that a learned potential relaxed."]}, "run_times": {"this_property": ["Our DFT code, r²SCAN single point with electric field gradients (20 atoms, 180 k-points): 17 s on 4 vCPUs (AMD EPYC).", "Our DFT code, r²SCAN single point (20 atoms, 180 k-points): 20 s on 4 vCPUs (AMD EPYC).", "Together these used 2.5 vCPU-minutes."]}}